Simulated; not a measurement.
{"fragment": "Mo(C6H6)(CO)3", "formula": "MoC9H6O3", "covered_by": "O*, 20 in the cell, or 11.4 a nm²", "abbreviations": {"C6H6": "benzene, C6H6"}, "face": "Mo(110)", "about": "Part of a network of reactions for the thermal atomic layer deposition of Mo on itself. The slab was cut from the crystal at rev-vdW-DF2's lattice (a = 3.149 Å), and is 6.7 Å thick, with its lowest 50% of atoms held. In rev-vdW-DF2's tests of this slab with Cl, CO and an adatom, a finer k-mesh than the energies' moved an energy of adsorption by up to 0.03 eV (1.5%), a wider cell (where the site was the same) by 0.02 eV (0.8%), and more held layers by 0.02 eV (0.9%), where the percentages are of those energies' mean size. ", "method": "Plane-wave PAW DFT in our DFT code. rev-vdW-DF2 made the structures and vibrations, from starts that learned potentials proposed, and r²SCAN+rVV10, optB88-vdW and RPBE are single points on those structures. optB88-vdW is close kin to rev-vdW-DF2, so their agreement shows little. RPBE has no dispersion, so it binds large fragments too weakly, to the slab and to each other. A star marks what is adsorbed. Energies are electronic, with no zero-point energy unless they say so. PET-MAD ran with D3 dispersion. The slab is Mo100, with its lowest 50 atoms held, in a cell of 1.75 nm² by 27.5 Å, with a dipole correction. Its k-mesh is 2×2 shifted for structures and 3×3 for energies, which are extrapolated from a Gaussian smearing of 0.2 eV. Each energy had a search for lower electronic states. rev-vdW-DF2's also tested for a magnet, and the other methods have spin only where it found one. In a bond or a structure the slab's atoms are marked (s) and the layer's (l), and z is from the slab's highest atom under the layer alone. Atoms count as bonded within 1.22 times the sum of their covalent radii plus 0.1 Å, and hollows of different stacking aren't told apart. Wavenumbers are with the slab held still, so by the reduced mass the stretch of a bond to one of its atoms is too low, by up to about half where that atom is much the lighter. The layer is held still too, so the stretch of a heavy atom's bond to one of its light atoms can be several times too low. The layer's copies are spectators, and whatever the equation names is added to them. Every structure has that same count, which stay whole on the slab but are arranged anew, and its energy is taken against the layer alone, as its own search arranged it, which needn't be the lowest way. What is added can squeeze the spectators into the rest of a small cell, which can cost more than on a wide face at this coverage. Only a metal atom that is added, bare or in a complex, may bond to spectators, and not if one of its ligands is their like. Any other bond to one counts as another species, and so as another step. Whether such a layer would form, or last at a process's temperature, isn't tested here.", "the_layer_alone_in_rev-vdW-DF2": {"copies_by_their_bonds": {"O to 3 Mo": 16, "O to 4 Mo": 4}}, "known_errors": ["Against 9 binding energies of H, O and small molecules on Ru, Rh and Ir, derived from measurements, the mean absolute error was 0.33 eV (29% of the mean size) in rev-vdW-DF2, 0.49 (43%) in r²SCAN+rVV10, 0.33 (29%) in optB88-vdW and 0.29 (25%) in RPBE. In rev-vdW-DF2, all of them were too strong. RPBE's error is mostly that of NH₃ and two alkanes, which it binds too weakly or not at all. In rev-vdW-DF2, 7 differences between them of over 0.2 eV (0.61 on average) were 25% off, and 100% had the right sign. So rev-vdW-DF2 missed our pass mark (0.2 eV and 25%, with differences under 50% off and 85% right in sign). Trends between faces are barely tested. No measured case had a halogen, a precursor or a large ligand, or was on Mo or a compound.", "In all 26 whole reactions that were checked against tabulated enthalpies (of metal halides, carbonyls and RuO₄), all four methods put the way from the gaseous precursor to the film too far uphill, by a mean 1.6 to 1.9 eV a molecule (47% to 57% of the mean size). Their spread doesn't show this error, and how it's shared among the steps is unknown.", "That check is of clean faces. Among spectators only two values were checked, water's binding among O on Ru and CO's barrier to burning among O on Rh (with 0.44 of a layer, against the measured 0.5), and the mean absolute error was 0.18 eV (20% of the mean size) in rev-vdW-DF2, 0.33 (37%) in r²SCAN+rVV10, 0.18 (21%) in optB88-vdW and 0.27 (30%) in RPBE. These are too few for a pass.", "A lower arrangement may exist. A fragment that is no step's reactant has seldom had such a start.", "Of 161 random states and tops on covered faces, a search twice as long from another seed found one lower by over 0.1 eV for 29 (18%), by 1.12 eV at most, and only a higher one for 25. It found one for 1 of the 2 that had none.", "In 14 random cases with no spin in the narrower cells, VASP's r²SCAN+rVV10 gave the saddles' heights over their two ends within 0.008 eV of this program's on average (1.0% of their mean size), and 0.04 eV at worst."], "search": "The learned potential PET-MAD relaxed 56 starts, and then 32 changes to the lowest. The starts brought the free molecule down onto the layer or into a hole in it, or took its poses from the clean face, so a lower form may lie behind a barrier. Another learned potential relaxed the lowest again. DFT relaxed 5 of the proposed structures.", "reaction": "Mo(C6H6)(CO)3(g) → Mo(C6H6)(CO)3*", "its_energy_eV": {"covered": {"rev-vdW-DF2": -1.95, "r²SCAN+rVV10": -2.47, "optB88-vdW": -1.74, "RPBE": 1.25, "range": "3.72 eV, 201% of their mean size (0.73 eV without RPBE)", "signs": "differ, but only by RPBE's"}, "clean": {"rev-vdW-DF2": -5.33, "r²SCAN+rVV10": -5.86, "optB88-vdW": -5.06, "RPBE": -2.67}}, "rise_from_the_clean_face_eV": {"rev-vdW-DF2": 3.38, "r²SCAN+rVV10": 3.39, "optB88-vdW": 3.32, "RPBE": 3.92, "range": "0.60 eV, 17% of their mean size (0.07 eV without RPBE)", "signs": "agree"}, "in_rev-vdW-DF2": {"bonded": "Mo to 3 Mo; C to 4 Mo; O to 2 Mo; C to 3 Mo (×2); O to 1 Mo (×2)", "bonded_on_the_clean_face": "Mo to 3 Mo; C to 3 Mo (×3); O to 2 Mo (×2); O to 1 Mo", "bonds_to_the_slab_Å": {"Mo1–Mo(s)": [2.85, 2.97, 3.14], "C14–Mo(s)": [2.09, 2.19, 2.49, 2.58], "O15–Mo(s)": [2.11, 2.13], "C16–Mo(s)": [2.17, 2.38, 2.45], "O17–Mo(s)": [2.06], "C18–Mo(s)": [2.18, 2.48, 2.67], "O19–Mo(s)": [2.29]}, "own_bonds_Å": {"Mo1–C2": 2.35, "Mo1–C4": 2.37, "C2–C4": 1.42, "Mo1–C6": 2.39, "C4–C6": 1.41, "Mo1–C8": 2.39, "C6–C8": 1.42, "Mo1–C10": 2.38, "C8–C10": 1.41, "Mo1–C12": 2.38, "C2–C12": 1.41, "C10–C12": 1.42, "Mo1–C14": 2.04, "C14–O15": 1.33, "Mo1–C16": 2.02, "C16–O17": 1.29, "Mo1–C18": 2.08, "C18–O19": 1.24}, "bader_charge_e": -1.69, "bader_charges_e": {"Mo1": 1.27, "C2": -0.08, "C4": -0.08, "C6": -0.07, "C8": -0.08, "C10": -0.07, "C12": -0.07, "C14": -0.17, "O15": -1.07, "C16": -0.02, "O17": -1.07, "C18": 0.26, "O19": -1.07}, "work_function_eV": {"the_layer_alone": 6.07, "with_it": 4.79}, "wavenumbers_cm-1": "54 62 81 111 127 148 160 204 253 280 297 305 327 353 378 392 407 407 418 441 466 478 502 523 563 590 595 622 647 774 882 898 948 967 973 987 999 1006 1010 1139 1146 1153 1179 1263 1327 1356 1430 1432 1439 1499 1503 3102 3107 3107 3114 3116 3120", "to_the_nearest_spectators_Å": ["O15–O(l) 2.45", "O17–O(l) 2.50", "O19–O(l) 2.52"], "structure_Å": "Mo1 0.00 0.00 2.41; C2 -1.65 0.57 4.00; H3 -2.65 0.91 3.72; C4 -1.39 -0.82 4.15; H5 -2.19 -1.55 3.99; C6 -0.08 -1.26 4.45; H7 0.13 -2.32 4.50; C8 0.99 -0.33 4.57; H9 2.00 -0.68 4.74; C10 0.73 1.05 4.43; H11 1.54 1.78 4.47; C12 -0.60 1.50 4.16; H13 -0.78 2.56 4.00; C14 -1.60 -0.35 1.19; O15 -2.84 -0.71 1.52; C16 0.63 1.75 1.63; O17 0.84 2.94 2.06; C18 0.97 -1.74 1.80; O19 1.13 -2.88 2.27; Mo(s) 1.65 0.92 -0.10; Mo(s) -0.15 -1.42 -0.05; Mo(s) -1.08 1.25 -0.05; Mo(s) -2.80 -2.16 -0.04; Mo(s) -3.75 0.45 0.02; Mo(s) 0.86 3.55 0.09; Mo(s) 2.61 -1.57 -0.06; Mo(s) 0.68 -3.92 0.28; O(l) -5.22 -0.29 1.19; O(l) 1.25 5.24 1.15; O(l) 2.14 -4.90 1.17"}, "doubts": ["Some of these results are doubtful; see the notes after them."], "notes_on_the_results": {"doubts": ["On PET-MAD 14 of 112 starts of Mo(C6H6)(CO)3* on the clean face broke up, so it may split as it lands. Its state is only the lowest that stayed whole."]}, "run_times": ["a search for a fragment's layers with the learned potential PET-MAD (137 atoms): 3,365 s on 16 vCPUs (AMD EPYC).", "anneals by molecular dynamics, and relaxations with a learned potential, and not DFT (120 atoms): 127 s on one shared H100.", "relaxations with a learned potential, and not DFT, 2 runs (120 to 139 atoms): 2 s each on one shared H100.", "rev-vdW-DF2 relaxation of a slab in our DFT code, 10 runs (120 to 139 atoms): 97 to 1,482 s each on 16 vCPUs (AMD EPYC, Intel Xeon).", "rev-vdW-DF2 single point on a slab in our DFT code, with a search for lower electronic states, 2 runs (120 atoms): 64 to 420 s each on 16 vCPUs (AMD EPYC).", "a search for a fragment's poses with the learned potential PET-MAD (119 atoms): 2,247 s on 16 vCPUs (AMD EPYC).", "a search for a fragment's poses among spectators with the learned potential PET-MAD (139 atoms): 1,205 s on 16 vCPUs (Intel Xeon).", "a run of our DFT code that needed more memory, 3 runs (120 to 139 atoms): 266 to 867 s each on 16 vCPUs (AMD EPYC, Intel Xeon).", "rev-vdW-DF2 single point on a slab in our DFT code, with a search for lower electronic states, 4 runs (120 to 139 atoms): 310 to 991 s each on 32 vCPUs (AMD EPYC, Intel Xeon).", "r²SCAN+rVV10 single point on a slab in our DFT code, with a search for lower electronic states, 2 runs (120 to 139 atoms): 423 to 718 s each on 16 vCPUs (AMD EPYC).", "optB88-vdW single point on a slab in our DFT code, with a search for lower electronic states, 2 runs (120 to 139 atoms): 142 to 147 s each on 16 vCPUs (AMD EPYC).", "RPBE single point on a slab in our DFT code, with a search for lower electronic states, 2 runs (120 to 139 atoms): 119 to 380 s each on 16 vCPUs (AMD EPYC, Intel Xeon).", "rev-vdW-DF2 force constants of an adsorbate by finite differences in our DFT code, 4 runs (139 atoms): 2,078 to 6,075 s each on 16 vCPUs (Intel Xeon).", "rev-vdW-DF2 relaxation with a molecule's height held in our DFT code, with the learned potential PET-MAD choosing the steps (139 atoms): 1,395 s on 16 vCPUs (AMD EPYC).", "r²SCAN+rVV10 single point on a slab in our DFT code, with a search for lower electronic states (139 atoms): 718 s on 32 vCPUs (Intel Xeon).", "optB88-vdW single point on a slab in our DFT code, with a search for lower electronic states (139 atoms): 549 s on 32 vCPUs (AMD EPYC).", "RPBE single point on a slab in our DFT code, with a search for lower electronic states (139 atoms): 451 s on 32 vCPUs (Intel Xeon)."]}